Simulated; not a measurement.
{"formula": "YZnGa", "space_group": "Imm2", "property": "Bader charges", "method": {"name": "r²SCAN, with Bader's analysis of the density", "program": "our DFT code", "known_error": "In our tests on over 100 crystals, our DFT code's and VASP's mean charges of an element differed by 0.01 e in the median, and by about 0.3 e at most, in perchlorates, where our DFT code's match a calculation with all the electrons."}, "notes": ["A Bader charge is not an oxidation state: in a salt it's usually smaller, and in an alloy it also counts how the atoms share the space.", "Our own script averages the atoms' charges, and gives any maximum of the density on a bond between two like atoms of a non-metal or metalloid to those atoms.", "Electrons between the atoms, as in an electride, count as an atom's unless the density has a maximum there."], "caution": "The crystal's structure or ground state is in some doubt; see the notes after the results.", "structure": {"cell": {"a": 4.344, "b": 7.355, "c": 7.534}, "sites": [["Y", "2a", 0, 0, 0], ["Y", "2b", 0, 0.5, 0.0023], ["Zn", "4d", 0, 0.2473, 0.3346], ["Ga", "4d", 0, 0.2509, 0.6676]], "relaxed_in": "r²SCAN", "starting_structure": "a calculated one from the Alexandria database"}, "values": {"mean_charges_e": {"Y": 1.62, "Zn": -0.69, "Ga": -0.93}, "mean_basin_volumes_Å3": {"Y": 16.4, "Zn": 20.5, "Ga": 23.3}}, "ground_state": {"method": "r²SCAN", "program": "our DFT code", "energy_above_hull_meV_per_atom": 38, "magnetic_order": "none"}, "notes_on_the_results": {"notes": ["The remaining notes are on the crystal's structure and ground state.", "The crystal's structure is within 0.1 Å of space group P-6m2.", "The crystal lies 38 meV per atom above another structure of this formula, one built by analogy with a form of ErZnGa, in space group P6_3mc.", "Another structure of this formula, one from the Materials Project in space group P6_3/mmc, lies 13 meV per atom below the crystal."]}, "run_times": {"this_property": ["Our DFT code, r²SCAN single point with Bader charges (6 atoms, 768 k-points): 47 s on 4 vCPUs (Intel Xeon)."]}}